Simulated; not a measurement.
{"formula": "Cs4Mg3H10", "space_group": "Cmce", "property": "point defect", "of": {"defect": "Cs vacancy", "site": ["Cs", "8f", 0, 0.0464, 0.3609]}, "method": {"name": "r²SCAN supercell at one k-point, searched from several starting structures in PBEsol, corrected for its size, and set against HSE06's band edges", "program": "VASP 6.6.1, with our DFT code for the band edges and the permittivity, and pydefect 0.10.1 for the correction"}, "notes": ["Charges from +1 to −1 were calculated, in a supercell of 102 atoms whose images lie 11.9 Å apart. There, at one mean-value k-point, away from Γ, VASP relaxed nine defect structures with PBEsol, and then, with r²SCAN, the best at each charge that the defect held. A relaxation stops, often at its first step in the second functional, once it is predicted to gain under 4 meV more in the first or 8 meV in the second, and that gain is counted. One that runs out of steps may have up to 50 meV left. The size correction (after Kumagai and Oba) uses a static permittivity of 7.1 to 9.8 by axis. Of two sites it is on the one that is lowest at a charge of −1, by 0.02 eV in PBEsol. Its other charges were started only there, and on another site its levels may differ.", "The remaining notes are on the crystal's structure and ground state.", "The measured crystal that matches it was made under high pressure, and may be only metastable at normal pressure.", "The gap in r²SCAN is typically 20 to 30% too narrow, by our tests."], "caution": "Some of these results are doubtful; see the notes after them.", "values": {"host_band_gap_eV": 4.27, "stable_charges": [1, -1], "transition_levels": [{"charges": "+1/-1", "above_valence_band_eV": 1.9, "below_conduction_band_eV": 2.37}], "formation_energy_with_fermi_level_at_valence_band_top_eV": {"+1": 0.46, "-1": 4.25}, "formation_energy_with_fermi_level_in_mid_gap_eV": 2.12, "growth_for_these_energies": {"chemical_potentials_from_elements_at_0_K_eV": {"Cs": 0.0}, "in_equilibrium_with": ["elemental Cs", "elemental Mg"]}}, "structure": {"cell": {"a": 6.236, "b": 14.729, "c": 13.708}, "sites": [["Cs", "8f", 0, 0.0464, 0.3609], ["Cs", "8f", 0, 0.2459, 0.1056], ["Mg", "4a", 0, 0, 0], ["Mg", "8f", 0, 0.1168, 0.8441], ["H", "8e", 0.25, 0.3918, 0.25], ["H", "8f", 0, 0.0235, 0.1416], ["H", "8f", 0, 0.2553, 0.3535], ["H", "16g", 0.2056, 0.0945, 0.9603]], "relaxed_in": "r²SCAN", "starting_structure": "a measured one, of the deuterated compound, from the Crystallography Open Database"}, "ground_state": {"method": "r²SCAN", "program": "our DFT code", "energy_above_hull_meV_per_atom": 0, "magnetic_order": "none"}, "notes_on_the_results": {"notes": ["Aligned by the mean electrostatic potential, HSE06's valence-band top lies 0.42 eV below r²SCAN's, and its conduction-band bottom 0.11 eV above r²SCAN's, whose gap is 3.75 eV with the supercell's settings. Unless it is said below, a deep level stays put while those edges move, so its depth changes by that edge's shift.", "The level (+1/−1) takes more than one electron at once (negative U), and there the charge 0 lies 0.80 eV higher with its hole self-trapped (and its self-interaction taken out).", "At a charge of −1, its 10 nearest H (at first 3.02 to 3.15 Å away) move about 0.1 Å outwards. At a charge of +1, one H atom nearby moves 3.2 Å, into the empty site, and then has 1 H at 0.74 Å, while 2 other H atoms move 2.0 to 2.9 Å towards the site.", "By these energies the crystal can't form from H₂ at 1000 K and 1 bar (−0.71 eV for H), so the growth that needs the least of that gas is taken, whether or not it is the best.", "At a charge of 0 the hole is trapped on the sites of two H that were 2.56 Å apart and have joined into H₂, and its level is taken to move with the valence-band top. The orbital beside those two H is unlike the valence band's, so a better functional would move the two differently, and the energy is less certain than usual. Zero-point motion, which is large for H, is left out.", "These further numbers aren't settled. The distortion that traps the hole costs 2.69 eV, so that its light would peak at 0.48 eV.", "With the Fermi level at the valence-band top, the formation energy is 3.15 eV at a charge of 0. By these runs that charge is never stable.", "With the Fermi level less than 0.02 eV below the conduction-band bottom its energy is below zero, so it would form until it had pushed the Fermi level back.", "Only the nearest neighbours are listed, so longer bonds may be left out. HSE06 often makes so wide a gap too narrow, by a few tenths of an eV or, in the widest, by over 2 eV, so levels may lie further from one edge or both than is given, and one just inside the true gap may be missed. The edges' error also passes into the formation energies of charged states, and of those with a shallow or localised carrier."], "on_the_method": {"known_error": "This sort of defect wasn't checked systematically, but donors' levels deeper than 0.1 eV were 0.4 eV from measured ones on average, and anion vacancies' 0.6 eV; formation energies were 0.5 eV off for Schottky and Frenkel pairs, nearly all in halides, and a like calculation of neutral oxygen vacancies was 0.8 eV off."}}, "run_times": {"this_property": ["Our DFT code, r²SCAN single point (34 atoms, 16 k-points): 19 s on 4 vCPUs (Intel Xeon).", "Our DFT code, HSE06 single point with band energies (34 atoms, 12 k-points, bands at 2 k-points): 2.5 min on 16 vCPUs (AMD EPYC).", "Our DFT code, r²SCAN single point with band energies (34 atoms, 40 k-points, bands at 4 k-points): 7 s on 16 vCPUs (AMD EPYC).", "Our DFT code, r²SCAN DFPT Γ-point phonons, permittivity and Born charges with their ground state (34 atoms, 16 k-points, further k-points of its own for the field's response): 74 s on 16 vCPUs (AMD EPYC).", "pydefect, finite-size charge corrections, 29 runs: 2 to 4 s each on 4 vCPUs (AMD EPYC), summing to 69 s.", "Its runs, timed or not, include those on the perfect crystal, and any on an element, but not those behind its hull of competing phases."]}}